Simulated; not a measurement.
{"series": "Guests making the same hops into vacancies of amorphous Ti₆₀Ni₄₀: hop 1, between sites of Ni", "what_changes": "the guest", "about": "These values are gathered from the members' own records, and the series may have further members that aren't given here. A pair of members is compared in the methods that have both. The methods disagree on it if two put it in opposite orders, each by more than any stated margin, and it's otherwise too close to tell if one is within that margin. Signs are counted likewise. A percentage is null where the mean size is within the margin. Agreement between methods doesn't show that they're right.", "quantities": [{"quantity": "the energy of putting the guest on that site, against both elements, in eV", "methods_and_checks": ["Plane-wave PAW DFT, on paths that a learned potential proposed, in cells of 100 to 120 atoms that learned potentials quenched. The other methods are single points on them, and PBEsol's and RPBE's are scaled to their own volumes. This missed its check. In 14 cases in glasses of metals alone, changes between guests in the main method's mean activation over the host's own atom were set against those in measured activation energies of diffusion (Hahn et al., 1987; Dörner and Mehrer, 1991; Sharma et al., 1994; Faupel et al., 2003). They were off by a mean of 0.28 eV, or 99% of their measured size, and 3 of the 6 over 0.3 eV had the right sign. No barrier, binding, substitution energy or vacancy's energy was checked by itself. Sites differ, and one guest's barriers in one host scatter by a median 60% of their mean."], "members": [{"member": "Li"}, {"member": "Be"}, {"member": "B"}, {"member": "Na"}, {"member": "Mg"}, {"member": "Al"}, {"member": "Si"}, {"member": "P"}, {"member": "K"}, {"member": "Ti"}, {"member": "V"}, {"member": "Cr"}, {"member": "Mn"}, {"member": "Fe"}, {"member": "Co"}, {"member": "Cu"}, {"member": "Zn"}, {"member": "Ga"}, {"member": "Ge"}, {"member": "Y"}, {"member": "Zr"}, {"member": "Nb"}, {"member": "Mo"}, {"member": "Ru"}, {"member": "Rh"}, {"member": "Pd"}, {"member": "Ag"}, {"member": "In"}, {"member": "Sn"}, {"member": "Sb"}, {"member": "La"}, {"member": "Hf"}, {"member": "Ta"}, {"member": "W"}, {"member": "Re"}, {"member": "Ir"}, {"member": "Pt"}, {"member": "Au"}]}, {"quantity": "the guest's binding to the vacancy, positive where they attract, in eV", "methods_and_checks": ["Plane-wave PAW DFT, on paths that a learned potential proposed, in cells of 100 to 120 atoms that learned potentials quenched. The other methods are single points on them, and PBEsol's and RPBE's are scaled to their own volumes. This missed its check. In 14 cases in glasses of metals alone, changes between guests in the main method's mean activation over the host's own atom were set against those in measured activation energies of diffusion (Hahn et al., 1987; Dörner and Mehrer, 1991; Sharma et al., 1994; Faupel et al., 2003). They were off by a mean of 0.28 eV, or 99% of their measured size, and 3 of the 6 over 0.3 eV had the right sign. No barrier, binding, substitution energy or vacancy's energy was checked by itself. Sites differ, and one guest's barriers in one host scatter by a median 60% of their mean."], "members": [{"member": "Li"}, {"member": "Be"}, {"member": "B"}, {"member": "Na"}, {"member": "Mg"}, {"member": "Al"}, {"member": "Si"}, {"member": "P"}, {"member": "K"}, {"member": "Ti"}, {"member": "V"}, {"member": "Cr"}, {"member": "Mn"}, {"member": "Fe"}, {"member": "Co"}, {"member": "Cu"}, {"member": "Zn"}, {"member": "Ga"}, {"member": "Ge"}, {"member": "Y"}, {"member": "Zr"}, {"member": "Nb"}, {"member": "Mo"}, {"member": "Ru"}, {"member": "Rh"}, {"member": "Pd"}, {"member": "Ag"}, {"member": "In"}, {"member": "Sn"}, {"member": "Sb"}, {"member": "La"}, {"member": "Hf"}, {"member": "Ta"}, {"member": "W"}, {"member": "Re"}, {"member": "Ir"}, {"member": "Pt"}, {"member": "Au"}]}, {"quantity": "the hop's barrier, in eV", "methods_and_checks": ["Plane-wave PAW DFT, on paths that a learned potential proposed, in cells of 100 to 120 atoms that learned potentials quenched. The other methods are single points on them, and PBEsol's and RPBE's are scaled to their own volumes. This missed its check. In 14 cases in glasses of metals alone, changes between guests in the main method's mean activation over the host's own atom were set against those in measured activation energies of diffusion (Hahn et al., 1987; Dörner and Mehrer, 1991; Sharma et al., 1994; Faupel et al., 2003). They were off by a mean of 0.28 eV, or 99% of their measured size, and 3 of the 6 over 0.3 eV had the right sign. No barrier, binding, substitution energy or vacancy's energy was checked by itself. Sites differ, and one guest's barriers in one host scatter by a median 60% of their mean."], "members": [{"member": "Li"}, {"member": "Be"}, {"member": "B"}, {"member": "Na"}, {"member": "Mg"}, {"member": "Al"}, {"member": "Si"}, {"member": "P"}, {"member": "K"}, {"member": "Ti"}, {"member": "V"}, {"member": "Cr"}, {"member": "Mn"}, {"member": "Fe"}, {"member": "Co"}, {"member": "Ni"}, {"member": "Cu"}, {"member": "Zn"}, {"member": "Ga"}, {"member": "Ge"}, {"member": "Y"}, {"member": "Zr"}, {"member": "Nb"}, {"member": "Mo"}, {"member": "Ru"}, {"member": "Rh"}, {"member": "Pd"}, {"member": "Ag"}, {"member": "In"}, {"member": "Sn"}, {"member": "Sb"}, {"member": "La"}, {"member": "Hf"}, {"member": "Ta"}, {"member": "W"}, {"member": "Re"}, {"member": "Ir"}, {"member": "Pt"}, {"member": "Au"}]}, {"quantity": "the energy of forming the vacancy beside the guest and making the hop, over that for the host's own atom, in eV", "methods_and_checks": ["Plane-wave PAW DFT, on paths that a learned potential proposed, in cells of 100 to 120 atoms that learned potentials quenched. The other methods are single points on them, and PBEsol's and RPBE's are scaled to their own volumes. This missed its check. In 14 cases in glasses of metals alone, changes between guests in the main method's mean activation over the host's own atom were set against those in measured activation energies of diffusion (Hahn et al., 1987; Dörner and Mehrer, 1991; Sharma et al., 1994; Faupel et al., 2003). They were off by a mean of 0.28 eV, or 99% of their measured size, and 3 of the 6 over 0.3 eV had the right sign. No barrier, binding, substitution energy or vacancy's energy was checked by itself. Sites differ, and one guest's barriers in one host scatter by a median 60% of their mean."], "members": [{"member": "Li"}, {"member": "Be"}, {"member": "B"}, {"member": "Na"}, {"member": "Mg"}, {"member": "Al"}, {"member": "Si"}, {"member": "P"}, {"member": "K"}, {"member": "Ti"}, {"member": "V"}, {"member": "Cr"}, {"member": "Mn"}, {"member": "Fe"}, {"member": "Co"}, {"member": "Cu"}, {"member": "Zn"}, {"member": "Ga"}, {"member": "Ge"}, {"member": "Y"}, {"member": "Zr"}, {"member": "Nb"}, {"member": "Mo"}, {"member": "Ru"}, {"member": "Rh"}, {"member": "Pd"}, {"member": "Ag"}, {"member": "In"}, {"member": "Sn"}, {"member": "Sb"}, {"member": "La"}, {"member": "Hf"}, {"member": "Ta"}, {"member": "W"}, {"member": "Re"}, {"member": "Ir"}, {"member": "Pt"}, {"member": "Au"}]}]}